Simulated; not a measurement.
{"material": "A free film of antipolar orthorhombic (Pbca) ZrO2 with (001) faces, 6 layers of cations thick, at its crystal's own lattice, with 2 × (HF taken up) on each face of the cell", "series": ["A free film of antipolar orthorhombic (Pbca) ZrO2 with (001) faces, 6 layers of cations thick, at its crystal's own lattice, with both faces ended alike. What changes is the ending.", "A free film of a compound in the phase antipolar orthorhombic (Pbca) with (001) faces, 6 layers of cations thick, at its crystal's own lattice, with 2 × (HF taken up) on each face of the cell. What changes is the compound."], "method": "Plane-wave PAW DFT in VASP 6.6.1, with static nuclei and a 600 eV cutoff, on a neutral periodic film of Zr24O48F4H4 with 14 Å of vacuum and a dipole correction. It was cut from the crystal's r²SCAN+rVV10 structure (indexed on a cell of 10.068, 5.263 and 5.085 Å at 90.0°, 90.0° and 90.0°), with a face of 5.263 × 10.068 Å at 90.0°. Energies are on a 2×1 k-mesh that is shifted off Γ. Levels are on a 2×2 one with Γ, which can miss a band's edge, and so are HSE06's energies, as differences from r²SCAN+rVV10's. One-shot HSE06 is HSE06's energy and levels on r²SCAN+rVV10's orbitals, without self-consistency. There is no vibrational energy, substrate or electrode. The learned potential PET-MAD, with an electrostatic term of ours, relaxed 1917 arrangements of a face on 5 cuts of the crystal, with the inside held, and then 119 whole films. With its steps, r²SCAN+rVV10 relaxed 3 structures, and this is the lowest that keeps the phase. The others ended +0.19 and +0.21 eV from it. No larger cell was searched, and no other phase unless the film fell into it. Every atom was free, with no symmetry. The other functionals' values are single points on that structure and on its crystal's. By our own marks, a film keeps its phase if at most a twentieth of its middle layers' bonds break, as few are new, and as vectors they lie within 0.35 Å of the crystal's on average. A bond that moves by over 1.2 Å counts as broken.", "known_errors": ["We have no measured energy for this sort of ending.", "The crystals' ionisation energies in HSE06, one-shot or self-consistent, against 9 from photoemission on oxides and GaN: 7% off on average (our mark is 10%), and 3 are too large in size; the changes between them are 71% off (mark 50%), and 24 of 27 go the right way. This missed our marks.", "A search with twice the effort, from another seed, found a lower form, by over 0.02 J/m², in 3 of 34 films with an ending or moved ions that keep their phase. The largest gain was 0.09 J/m², or 8% of their mean surface energy.", "The records give the forms so found, but a film with no such start may have missed as much.", "With hydrogen on the faces, the levels depend on which of several nearly tied arrangements is lowest. In 33 of our first 94 watered films with several forms, those within 0.1 eV of each other differed by over 0.5 eV in the vacuum's step, and by up to 1.9 eV, or 30% of an ionisation energy.", "In PBEsol, Quantum ESPRESSO's energies for each area differ from VASP's by 1.1% on average, in 82 of our bare films.", "On average over the 319 of our bare ZrO2 films that had both, one-shot HSE06 differs from self-consistent HSE06 by 0.2% in the energy for each area, +0.05 eV (+0.6%) in the ionisation energy and +0.12 eV (+2.4%) in the gap."], "doubts": ["Some of these results are doubtful; see the notes after them."], "thickness_at_the_crystal's_density_nm": 1.53, "r²SCAN+rVV10_phase": "Of the 84 bonds that its middle has as cut, it has broken 0, and it has made 0 new. As vectors they lie 0.03 Å from the crystal's. The coordination there is 6.8. So it keeps its phase.", "energies": {"about": "The film's energy over that of its crystal and the gases, for the area of its two faces, so it's their mean. The cell takes up 4 HF, as free molecules at 0 K.", "surface_energy_J_per_m2": {"r²SCAN+rVV10": 0.286, "r²SCAN": 0.114, "PBEsol": 0.139, "LDA": 0.2, "one-shot HSE06": 0.081, "spread_as_percent_of_the_main_value": 72}, "the_compound's_usual_phase": "monoclinic (P2₁/c)", "the_film's_energy_over_that_phase's_crystal_and_the_gases_meV_per_cation": {"r²SCAN+rVV10": 99.8, "r²SCAN": 71.2, "PBEsol": 79.3, "LDA": 81.4, "one-shot HSE06": 76.8}, "its_own_crystal's_part_of_that_meV_per_cation": {"r²SCAN+rVV10": 21.0, "r²SCAN": 39.8, "PBEsol": 41.0, "LDA": 26.4, "one-shot HSE06": 54.5}, "coverage": "3.77 × (HF taken up) per nm²", "energy_of_the_change_from_the_bare_film_eV": {"for": "each (HF taken up)", "r²SCAN+rVV10": -2.787, "r²SCAN": -2.634, "PBEsol": -2.358, "LDA": -2.667, "one-shot HSE06": -2.468, "methods_agree_on_the_sign": "yes"}}, "r²SCAN+rVV10_stress": {"about": "The film's stress beyond its crystal's, as the mean of its two faces. It's positive where a face would shrink, and x is along the cell's first axis.", "surface_stress_N_per_m": {"xx": 0.33, "yy": 0.58, "xy": 0.0}}, "levels_eV": {"the_top's_vacuum_over_the_bottom's": {"r²SCAN+rVV10": 0.0, "r²SCAN": 0.0, "PBEsol": 0.0, "LDA": 0.0}, "about_the_edges": "Against the vacuum beside each face. The film's own edges are its last filled and first empty levels, wherever in the film they lie. The crystal's edges are those of the bulk, placed by the mean potential at the middle layers' cations, so they leave out surface states and confinement.", "the_film's_own_edges": {"r²SCAN+rVV10": {"top": {"ionisation_energy": 7.32, "electron_affinity": 2.87}, "bottom": {"ionisation_energy": 7.32, "electron_affinity": 2.87}, "gap": 4.45}, "one-shot HSE06": {"top": {"ionisation_energy": 8.09, "electron_affinity": 2.4}, "bottom": {"ionisation_energy": 8.09, "electron_affinity": 2.4}, "gap": 5.69}}, "the_crystal's_edges": {"r²SCAN+rVV10": {"top": {"ionisation_energy": 7.33, "electron_affinity": 2.97}, "bottom": {"ionisation_energy": 7.33, "electron_affinity": 2.97}, "gap": 4.36}, "one-shot HSE06": {"top": {"ionisation_energy": 8.08, "electron_affinity": 2.51}, "bottom": {"ionisation_energy": 8.08, "electron_affinity": 2.51}, "gap": 5.57}}, "change_in_the_crystal's_ionisation_energy_from_the_bare_film_as_the_faces'_mean": {"r²SCAN+rVV10": -0.36, "one-shot HSE06": -0.36, "methods_agree_on_the_sign": "yes"}}, "r²SCAN+rVV10_structure": {"about": "Coordinations are Hoppe's effective ones, with their weighted bond lengths. An anion's charge is Bader's, with its hydrogens'. A face's anions are those down to 1.2 Å under its outer layer of cations.", "space_group_within_0.05_A": "P2_1/c", "its_cut_leaves_two_like_faces": true, "the_crystal": {"coordination": 6.8, "bond_A": 2.151, "bader_charge_e": 2.68, "anions": ["8 O on 3 cations at 2.12 Å, -1.33 e", "8 O on 4 cations at 2.19 Å, -1.35 e"]}, "layers_of_cations_from_the_top": {"coordination": [5.6, 6.8, 6.8, 6.8, 6.8, 5.6], "bond_A": [2.085, 2.151, 2.15, 2.15, 2.151, 2.085], "bader_charge_e": [2.68, 2.68, 2.68, 2.68, 2.68, 2.68]}, "spacings_between_them_A": [2.478, 2.539, 2.534, 2.539, 2.478], "their_changes_from_the_crystal's_percent": [-2.5, -0.2, -0.3, -0.1, -2.5], "each_face's_anions_and_any_foreign_ones_inside": {"top": ["2 F on 1 cation at 1.97 Å, -0.75 e", "2 O on 2 cations at 1.99 Å, -1.28 e", "2 O on 3 cations at 2.10 Å, -1.31 e", "2 O on 4 cations at 2.21 Å, -1.35 e", "2 OH on 2 cations at 2.19 Å, -0.68 e"], "bottom": ["2 F on 1 cation at 1.97 Å, -0.75 e", "2 O on 2 cations at 1.99 Å, -1.28 e", "2 O on 3 cations at 2.10 Å, -1.31 e", "2 O on 4 cations at 2.21 Å, -1.35 e", "2 OH on 2 cations at 2.19 Å, -0.68 e"]}, "cell_A": [[5.263, 0.0, 0.0], [0.0, 10.068, 0.0], [0.0, 0.0, 30.5]], "fractional_positions": {"H": "0.5635 0.4511 0.7701; 0.0619 0.0509 0.7699; 0.4395 0.5507 0.2301; 0.9379 0.9514 0.2299", "F": "0.1560 0.3780 0.7612; 0.6568 0.1224 0.7612; 0.8458 0.6229 0.2389; 0.3463 0.8787 0.2388", "O": "0.1576 0.0054 0.7474; 0.6578 0.4961 0.7474; 0.1266 0.6918 0.7196; 0.6265 0.8097 0.7196; 0.6301 0.2848 0.6862; 0.1302 0.2164 0.6862; 0.2447 0.4774 0.6695; 0.7448 0.0239 0.6695; 0.2643 0.9742 0.6664; 0.7642 0.5271 0.6664; 0.8907 0.7951 0.6397; 0.3907 0.7062 0.6397; 0.8746 0.2919 0.6049; 0.3747 0.2095 0.6049; 0.7594 0.0246 0.5838; 0.2594 0.4768 0.5838; 0.7390 0.5233 0.5837; 0.2390 0.9780 0.5837; 0.1217 0.7069 0.5598; 0.6217 0.7945 0.5598; 0.6223 0.2921 0.5222; 0.1223 0.2093 0.5222; 0.2613 0.9777 0.5001; 0.7613 0.5237 0.5001; 0.2407 0.4777 0.5001; 0.7407 0.0237 0.5000; 0.3798 0.7093 0.4779; 0.8797 0.7921 0.4779; 0.3803 0.2070 0.4403; 0.8803 0.2945 0.4403; 0.7629 0.0234 0.4164; 0.2629 0.4781 0.4164; 0.7425 0.5247 0.4164; 0.2425 0.9769 0.4163; 0.1273 0.7096 0.3952; 0.6272 0.7920 0.3952; 0.1111 0.2063 0.3604; 0.6111 0.2952 0.3604; 0.2375 0.4743 0.3337; 0.7376 0.0273 0.3337; 0.2571 0.9775 0.3306; 0.7570 0.5241 0.3306; 0.3717 0.7166 0.3139; 0.8718 0.7850 0.3139; 0.8752 0.3098 0.2805; 0.3752 0.1919 0.2805; 0.3443 0.5055 0.2527; 0.8440 0.9963 0.2527", "Zr": "0.4518 0.1143 0.7074; 0.9518 0.3869 0.7073; 0.9774 0.8675 0.7048; 0.4774 0.6339 0.7048; 0.5314 0.3841 0.6258; 0.0314 0.1173 0.6257; 0.0393 0.6138 0.6239; 0.5394 0.8876 0.6239; 0.9642 0.3851 0.5419; 0.4641 0.1163 0.5419; 0.4677 0.6168 0.5413; 0.9677 0.8846 0.5412; 0.5343 0.3847 0.4589; 0.0342 0.1168 0.4589; 0.0378 0.6163 0.4582; 0.5378 0.8851 0.4582; 0.9625 0.3877 0.3762; 0.4625 0.1139 0.3762; 0.4705 0.6173 0.3744; 0.9706 0.8842 0.3744; 0.5243 0.3676 0.2953; 0.0243 0.1340 0.2953; 0.0499 0.6145 0.2928; 0.5499 0.8871 0.2928"}}, "notes_on_the_results": {"doubts": ["The bare film that its change counts from lies on another cut of the crystal, so that change includes rearranging the film from one cut to the other.", "The bare film that its change counts from is only metastable, 0.16 J/m² over one that has left the phase, in r²SCAN+rVV10."]}, "run_times": ["a search of the faces with the learned potential PET-MAD, 14 runs (72 to 80 atoms): 166 to 1,108 s each on 16 vCPUs (AMD EPYC, Intel Xeon).", "relaxations with the learned potential PET-MAD, 6 runs (72 to 80 atoms): 35 to 106 s each on 8 vCPUs (AMD EPYC, Intel Xeon).", "a film's PBEsol single point in Quantum ESPRESSO (72 atoms): 893 s on 16 vCPUs (AMD EPYC).", "a crystal's PBEsol single point in Quantum ESPRESSO (24 atoms): 103 s on 8 vCPUs (AMD EPYC)."]}